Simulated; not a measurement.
{"formula": "Rb4GeTcS6", "space_group": "P1", "property": "refractive index and optical absorption", "method": {"name": "r²SCAN+rVV10 by independent particles, moved to HSE06's gap, without excitons, local fields, phonons or spin–orbit coupling", "program": "dft", "known_error": "We have no test on magnets, and in our tests on 54 other crystals with direct gaps over 1.2 eV, it missed the refractive index measured below the gap by 3% on average."}, "notes": ["In a magnet one shift for all transitions is crude, and those within an ion's own shell, which colour many such crystals, are missing.", "The onsets share the error of HSE06's gap. In our one test on a magnet of a 4d or 5d metal HSE06's gap was about 2 eV wider than the measured one, and in 44 magnetic insulators of 3d metals it missed by 0.7 eV on average.", "The remaining notes are on the crystal's structure and ground state.", "Without a U, the gap in r²SCAN+rVV10 of a compound with moments on an open d shell can be several times too narrow.", "r²SCAN+rVV10 can choose the wrong magnetic order, or give one to a crystal that really has none."], "caution": "Some of these results are doubtful; see the notes after them.", "structure": {"cell": {"a": 6.781, "b": 7.307, "c": 8.728, "alpha": 71.88, "beta": 69.27, "gamma": 65.15}, "sites": [["Rb", "1a", 0, 0, 0], ["Rb", "1a", 0.1745, 0.3786, 0.2853], ["Rb", "1a", 0.429, 0.731, 0.4538], ["Rb", "1a", 0.7635, 0.628, 0.8194], ["Ge", "1a", 0.7238, 0.1294, 0.4447], ["Tc", "1a", 0.4579, 0.2434, 0.8316], ["S", "1a", 0.2672, 0.5598, 0.87], ["S", "1a", 0.3752, 0.1624, 0.6364], ["S", "1a", 0.4738, 0.0037, 0.0554], ["S", "1a", 0.7095, 0.3686, 0.2214], ["S", "1a", 0.7999, 0.2129, 0.6499], ["S", "1a", 0.9163, 0.8138, 0.4078]], "relaxed_in": "r²SCAN+rVV10", "starting_structure": "a calculated one from the Open Quantum Materials Database"}, "values": {"refractive_index_at_long_wavelengths": 2.11, "electronic_permittivity": 4.45, "refractive_index_at_589_nm": 2.41, "refractive_index_at_589_nm_by_polarisation": {"at 8° from a": 2.21, "at 34° from c": 2.47, "at 23° from b": 2.53}, "birefringence_at_long_wavelengths": 0.286, "birefringence_at_589_nm": 0.325, "abbe_number": null, "onset_of_direct_absorption_at_1_per_μm_eV": 2.07, "onset_above_band_gap_eV": 0.05, "onset_of_direct_absorption_at_10_per_μm_eV": 2.57, "direct_absorption_at_589_nm_per_μm": 3.6, "efficiency_of_an_ideal_solar_cell_0.5_μm_thick_by_direct_absorption_percent": 18.9}, "ground_state": {"method": "r²SCAN+rVV10", "program": "dft", "energy_above_hull_meV_per_atom": 61, "magnetic_order": "antiferromagnetic"}, "notes_on_the_results": {"notes": ["Every transition is moved up by 0.88 eV, which makes the least direct gap 2.02 eV, as in HSE06. That is also its band gap.", "The transition across r²SCAN+rVV10's least direct gap is forbidden or nearly so: its Kane energy 2|p|²/m is under 0.01 eV. The first transition at that point whose mean Kane energy is 1 eV or more lies 2.06 eV higher.", "The polarisations' onsets lie close together: their spread, from where one reaches 1 per μm to where all do, is 0.07 eV.", "Up to 9 eV, the mean ε₂, smoothed by 0.1 eV, has 7 peaks, of which the lowest in energy and the most prominent are 1.5 at 2.6 eV, 5.9 at 4.1 eV, 3.7 at 5.0 eV and 4.5 at 6.2 eV.", "Light of 589 nm lies above the direct gap, so the index there is the real part of a complex one, which we haven't tested and which can change fast with the wavelength. The mean index rises by 0.2374 from 656 to 486 nm, for an Abbe number of 5.9, which doesn't count, since the crystal absorbs at or near those wavelengths.", "Sunlight (AM1.5G) offers 14.2 mA/cm² above the band gap of 2.02 eV, of which a film 500 nm thick on a mirror, with no reflection at its front, absorbs 12.0. With only the radiative loss of a perfect absorber with that gap, a film's efficiency would be 18.9%."]}, "run_times": {"this_property": ["HSE06 single point with band energies (24 atoms, 12 k-points, bands at 5 k-points, spin-polarised): 93 s on 32 vCPUs (Intel Xeon).", "r²SCAN+rVV10 single point with independent-particle optics (24 atoms, 60 k-points, 237 bands, k·p interpolation between the k-points, spin-polarised): 8.0 min on 16 vCPUs (Intel Xeon).", "r²SCAN+rVV10 single point with independent-particle optics (24 atoms, 60 k-points, 1 k-point for the optics, 48 empty bands, spin-polarised): 2.6 min on 16 vCPUs (Intel Xeon).", "Together these used 3.6 vCPU-hours."]}}